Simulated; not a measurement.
{"formula": "Ba3Er2Cu2PtO10", "space_group": "C2/m", "property": "electric field gradients and quadrupole couplings", "method": {"name": "r²SCAN+U (U = 3 eV on Cu)", "program": "our DFT code", "known_error": "In our tests on 74 crystals, none a known magnet or with a U, 83 quadrupole couplings lay typically 10% from the measured ones, but small ones can be far off, and in four salts with nearly degenerate d orbitals Fe's Mössbauer splittings were mostly 1.6 to 3 times too large."}, "notes": ["The gradients are for atoms at rest. Vzz is the tensor's principal value of largest size. A coupling is the size of eQVzz/h, for the isotope's tabulated quadrupole moment Q (Stone, IAEA, INDC(NDS)-0833, 2021). A site's number counts its element's sites in the structure's order.", "Spin–orbit coupling is left out, which can move the gradients at and beside Pt. In our tests it moved some heavy elements' by next to nothing, and Bi's in Bi₂Se₃ by over half.", "The gradients are those of the magnetic state, whose order, uneven filling of the orbitals or slight distortion can give a site a gradient or an asymmetry that the structure's symmetry forbids. Where it makes a site's atoms differ, the largest is given. An NQR line leaves out the hyperfine field of that order, which would split it.", "Any hyperfine field from the 4f moments of Er is left out.", "The remaining notes are on the crystal's structure and ground state.", "Er is calculated as trivalent, with its 4f electrons held in the core, so their moment and levels are left out. Its PAW file is pslibrary's, regenerated with an added f projector that was set by agreement with VASP.", "The ground state's band edges weren't searched for again with spin–orbit coupling, so its gap with that may be too wide. VASP's runs for spin–orbit coupling didn't start from the ground state's filling of the orbitals, and with a U they may have ended in others.", "In our tests on ten oxides and oxychlorides of divalent Cu, the gap in r²SCAN with a U missed measured ones by 0.4 eV on average, and was from 1.0 too narrow to 0.4 too wide.", "With spin–orbit coupling a gap in r²SCAN+U is usually too narrow, so it needn't be nearer the real one than the gap without.", "The ground state's values with spin–orbit coupling are our DFT code's without it, plus the changes that VASP finds in r²SCAN+U, since our DFT code can't add it with our PAW files that hold 4f electrons in the core.", "r²SCAN+U can choose the wrong magnetic order, or give one to a crystal that really has none.", "Where Cu is beyond divalent, the gap and the moments can be false: r²SCAN with a U gave both to LaCuO₃, whose films are paramagnetic metals (Wang et al., arXiv:2504.07369, 2025)."], "caution": "Some of these results are doubtful; see the notes after them.", "structure": {"cell": {"a": 12.441, "b": 5.803, "c": 7.352, "beta": 105.78}, "sites": [["Ba", "2a", 0, 0, 0], ["Ba", "4i", 0.1525, 0, 0.5391], ["Er", "4i", 0.3104, 0, 0.1255], ["Cu", "4i", 0.4094, 0, 0.7979], ["Pt", "2d", 0, 0.5, 0.5], ["O", "4i", 0.3329, 0, 0.4505], ["O", "8j", 0.0189, 0.2806, 0.7208], ["O", "8j", 0.1841, 0.271, 0.1261]], "relaxed_in": "r²SCAN+U (U = 3 eV on Cu)", "starting_structure": "a calculated one from the Materials Project"}, "values": {"sites": {"Ba1": {"Vzz_1e21_V_per_m2": 6.41, "asymmetry": 0.3, "isotope": "137Ba", "quadrupole_coupling_size_MHz": 36.6, "highest_NQR_line_MHz": 18.6}, "Ba2": {"Vzz_1e21_V_per_m2": 9.26, "asymmetry": 0.1, "isotope": "137Ba", "quadrupole_coupling_size_MHz": 52.8, "highest_NQR_line_MHz": 26.5}, "Er": {"Vzz_1e21_V_per_m2": null}, "Cu": {"Vzz_1e21_V_per_m2": -8.67, "asymmetry": 0.23, "Vzz_axis": "at 88° to its shortest bond (to O)", "isotope": "63Cu", "quadrupole_coupling_size_MHz": 46.1, "highest_NQR_line_MHz": 23.3}, "Pt": {"Vzz_1e21_V_per_m2": null}, "O1": {"Vzz_1e21_V_per_m2": 10.8, "asymmetry": 0.12, "isotope": "17O", "quadrupole_coupling_size_MHz": 6.65, "highest_NQR_line_MHz": 1.99}, "O2": {"Vzz_1e21_V_per_m2": 8.9, "asymmetry": 0.82, "isotope": "17O", "quadrupole_coupling_size_MHz": 5.51, "highest_NQR_line_MHz": 1.5}, "O3": {"Vzz_1e21_V_per_m2": 5.81, "asymmetry": 0.33, "isotope": "17O", "quadrupole_coupling_size_MHz": 3.6, "highest_NQR_line_MHz": 1.06}}}, "ground_state": {"method": "r²SCAN+U", "program": "our DFT code", "energy_above_hull_meV_per_atom": 0, "magnetic_order_without_4f_moments": "antiferromagnetic"}, "notes_on_the_results": {"notes": ["In 10²¹ V/m², Vzz comes out as +12.3 (asymmetry 0.85) at Er. That isn't given as a value, since the 4f electrons are frozen as a round shell, which leaves out their own gradient.", "In 10²¹ V/m², Vzz comes out as −12.3 (asymmetry 0.15) at Pt. That isn't given as a value, since it's what is left of large parts that cancel, on which our codes have disagreed.", "By Löwdin's projections, Cu's d orbitals hold 9.33 electrons, and dxy + dx²−y² − (dxz + dyz)/2 − dz² is −0.54, with z along the axis of Vzz. These counts move charge from anions to cations, so they compare only between sites with like neighbours, and to about 0.03 electron. A positive imbalance makes Vzz more positive, but uneven p orbitals, which aren't counted, often outweigh it.", "Where the asymmetry is near 1, Vzz's sign and axis say little.", "The remaining notes are on the crystal's structure and ground state.", "The electrons with a U may settle in several states, and this is the lowest that a search found in this cell."]}, "run_times": {"this_property": ["Our DFT code, r²SCAN+U single point with electric field gradients (18 atoms, 180 k-points, spin-polarised): 50 s on 16 vCPUs (AMD EPYC).", "Our DFT code, r²SCAN+U single point (18 atoms, 180 k-points, spin-polarised): 66 s on 16 vCPUs (AMD EPYC).", "Together these used 31 vCPU-minutes."]}}